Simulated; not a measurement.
{"formula": "Na8AmSi6O18", "space_group": "R-3m", "property": "relaxed structure and formation energy", "method": {"name": "r²SCAN", "program": "dft", "known_error": "On compounds of Pa to Cm in our tests, with or without rVV10, it missed over 50 measured formation enthalpies by 0.07 to 0.08 eV per atom and 147 volumes by 2.2% on average."}, "notes": ["DFT took every step of the relaxation. No distortion of lower symmetry was looked for, except any that an order of spins or orbitals brings, so the crystal may be unstable against one.", "The values with spin–orbit coupling rest on a further run, with no atom moved and the spins started along c. All the others leave it out. With Pa to Cm we haven't tested the coupling's effect on the formation energy against measurement, and it can differ much between functionals and between programs.", "The hull is built from a list of measured and predicted phases of these elements, in the same method. Most of those were relaxed by a learned potential and then loosely by DFT, which in a few left the potential's cell as it was.", "In our tests the cohesive energies of Th to Cm missed by up to 1 eV per atom.", "The density takes Am's mass number as 243.", "A label such as Na1 counts that element's sites, in the structure's order.", "Our list of phases has no other structure of this formula, so none was compared.", "Nearly all the compounds of Am from which the hull is built are copies of like elements' compounds, so a missing competing phase is likelier than usual.", "A partly filled 5f shell has several states in r²SCAN, and a calculation can end in one that is up to 0.1 eV per atom above the lowest, with another gap and another ranking of the magnetic orders. In our tests against measurement, r²SCAN bound trivalent americium too weakly, by about 0.8 eV for each Am atom, and tetravalent by 0.4. So it can make americium divalent where it really isn't.", "The moments on americium are the spins alone, without the orbital moment, which opposes the spin and is usually as large or larger. The real moments on americium, and their order, may be quite different, or they may vanish.", "Americium has no stable isotope, so this crystal is radioactive.", "With spin–orbit coupling a gap in r²SCAN is usually too narrow, so it needn't be nearer the real one than the gap without.", "r²SCAN can choose the wrong magnetic order, or give one to a crystal that really has none."], "caution": "Some of these results are doubtful; see the notes after them.", "structure": {"cell": {"a": 10.374, "c": 13.394}, "sites": [["Na", "6c", 0, 0, 0.2509], ["Na", "9d", 0.5, 0, 0.5], ["Na", "9e", 0.5, 0, 0], ["Am", "3a", 0, 0, 0], ["Si", "18h", 0.1513, 0.8487, 0.5661], ["O", "18g", 0.2529, 0, 0.5], ["O", "18h", 0.092, 0.908, 0.1099], ["O", "18h", 0.1158, 0.8842, 0.6742]], "relaxed_in": "r²SCAN", "before_relaxation": {"source": "a guess, made by putting other elements into another crystal's structure, with its cell estimated from like compounds, by learned potentials and a fit to DFT's volumes", "space_group": "R-3m", "cell": {"a": 10.449, "c": 13.269}, "sites": [["Na", "6c", 0, 0, 0.2511], ["Na", "9d", 0.5, 0, 0.5], ["Na", "9e", 0.5, 0, 0], ["Am", "3a", 0, 0, 0], ["Si", "18h", 0.1498, 0.8502, 0.5667], ["O", "18g", 0.2517, 0, 0.5], ["O", "18h", 0.0942, 0.9058, 0.1074], ["O", "18h", 0.114, 0.886, 0.6754]]}}, "values": {"formation_energy_eV_per_atom": -2.684, "energy_above_hull_meV_per_atom": 14, "cohesive_energy_eV_per_atom": 5.41, "band_gap_eV": 1.0, "gap_is_direct": false, "least_direct_gap_eV": 1.01, "density_g_per_cm3": 3.53, "volume_Å3_per_atom": 12.61, "magnetic_order": "ferromagnetic", "kind_of_order_is_decided_in_this_method": false, "net_moment_μB_per_formula_unit": 5.0, "formation_energy_with_spin_orbit_eV_per_atom": -2.695, "band_gap_with_spin_orbit_eV": 0.59, "dimensions_of_bonding": 3, "is_polar": false, "nearest_neighbours_Å": {"Si–O": 1.58, "Am–O": 2.21, "Na–O": 2.31}, "neighbours": {"Na1": "6 O (3 at 2.31 and 3 at 2.51 Å) [NaO₆ octahedron, angles 70 to 103°]", "Na2": "8 O (2 at 2.32, 2 at 2.56 and 4 at 2.71 Å) [NaO₈ hexagonal bipyramid]", "Na3": "8 O (4 at 2.66 and 4 at 2.69 Å)", "Am": "6 O at 2.21 Å [AmO₆ octahedron, angles 81 to 99°]", "Si": "4 O (1 at 1.58, 1 at 1.62 and 2 at 1.64 Å) [SiO₄ tetrahedron, angles 103 to 118°]", "O1": "2 Si at 1.64 Å (161° apart) and 3 Na (1 at 2.56 and 2 at 2.69 Å)", "O2": "1 Si at 1.62 Å, 1 Am at 2.21 Å and 3 Na (1 at 2.51 and 2 at 2.71 Å)", "O3": "1 Si at 1.58 Å and 4 Na (1 at 2.31, 1 at 2.32 and 2 at 2.66 Å)"}, "shortest_distances_of_other_pairs_Å": {"Na–Si": 3.13, "Na–Na": 3.19, "Si–Si": 3.24, "Na–Am": 3.36, "Am–Si": 3.54}, "lowest_mixture_of_other_formulas": [{"formula": "Na2Si2O5", "space_group": "P2_1/c", "share_of_atoms": 0.545, "formation_energy_eV_per_atom": -2.728, "structure_is_from": "the Materials Project"}, {"formula": "Na2SiO3", "space_group": "Cmc2_1", "share_of_atoms": 0.364, "formation_energy_eV_per_atom": -2.555, "structure_is_from": "the Materials Project"}, {"formula": "AmO2", "space_group": "Fm-3m", "share_of_atoms": 0.091, "formation_energy_eV_per_atom": -3.092}], "energy_above_that_mixture_meV_per_atom": 14}, "notes_on_the_results": {"notes": ["Through its 6 O, Na1 shares faces with 3 Na and 1 Am, edges with 3 Na, and corners with 6 Si. Through its 8 O, Na2 shares faces with 2 Na, edges with 4 Na, 2 Am and 4 Si, and corners with 4 Na and 2 Si. Through its 8 O, Na3 shares edges with 6 Na and 6 Si, and corners with 8 Na. Through its 6 O, Am shares faces with 2 Na, edges with 6 Na, and corners with 6 Si. Through its 4 O, Si shares edges with 5 Na, and corners with 3 Na, 1 Am and 2 Si (Si–O–Si 161°).", "The formation energy is relative to bcc Na, distorted double hcp Am (antiferromagnetic in r²SCAN, unlike the real metal), diamond Si and O₂ molecules.", "The relaxed crystal is itself among the listed phases, one built by analogy with a form of Na₈CeSi₆O₁₈.", "The magnetic order is undecided, since the lowest states are too close to rank with confidence. The spins lie 7.5 Å or more apart and hardly couple, so they would be paramagnetic at all but the lowest temperatures.", "The band gap is indirect, from a point near k = (0.14, 0.14, 0) to the zone-boundary point k = (0.5, 0, 0.5). Both edges of the gap belong to the majority spin. The least direct gap within one spin lies at the zone-boundary point k = (0.5, 0, 0.5). r²SCAN puts the filled 5f levels of americium too high and the empty ones too low, so the real gap may be much wider than r²SCAN's, as it was by 1.5 to 2 eV in our tests of three dioxides. Here k is in the reciprocal axes of the conventional cell."]}, "run_times": {"relaxation_and_ground_state": ["r²SCAN single point, 3 runs (33 atoms, spin-polarised): from 39 s (3×3×3 k-mesh, light settings) to 61 s (3×3×3 k-mesh) on 4 vCPUs (Intel Xeon), summing to 2.6 min.", "r²SCAN single point, 6 runs (spin-polarised): from 22 s (66 atoms, 2×2×2 k-mesh, light settings) to 2.7 min (66 atoms, 64 k-points) on 16 vCPUs, summing to 5.7 min.", "r²SCAN relaxation (33 atoms, 54 k-points, spin-polarised, 8 steps): 3.6 min on 16 vCPUs (Intel Xeon).", "r²SCAN single point with band energies, 3 runs (33 atoms, spin-polarised): from 45 s (32 k-points, bands at 14 k-points) to 89 s (128 k-points, bands at 29 k-points) on 16 vCPUs (Intel Xeon), summing to 3.6 min.", "r²SCAN+SOC single point with band energies, 2 runs (33 atoms, 32 k-points): 6.4 min (bands at 14 k-points) and 15 min (with a search for the band edges over many further k-points) on 16 vCPUs (Intel Xeon).", "Together these used 9.2 vCPU-hours."]}}